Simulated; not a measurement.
{"formula": "Ta2Mn3Ru", "space_group": "P6_3/mmc", "property": "plasma frequency and Fermi velocity", "method": {"name": "r²SCAN", "program": "The DFT code and BoltzTraP2 26.3.1", "known_error": "In our tests on 28 metals, its plasma frequencies missed the measured ones by 13% in the median and were mostly too high, most of all in the magnets Fe and FeSn, at 1.7 and 2.6 times the measured."}, "notes": ["BoltzTraP2 interpolated the bands from 1840 irreducible k-points. The sums over the Fermi surface are at 300 K, without spin–orbit coupling. The plasma frequency is Drude's, unscreened. All electrons are taken to have one mean free path λ, which isn't calculated. Correlations that make electrons heavier are left out.", "These are the figures of the magnetic order that is given, and can change much with that order.", "The remaining notes are on the crystal's structure and ground state.", "A non-collinear magnetic order, of which none was calculated, may be lower.", "r²SCAN can give a metal moments that are too large, or that the real one lacks, and can choose the wrong order."], "caution": "The crystal's structure or ground state is in some doubt; see the notes after the results.", "values": {"plasma_frequency_eV": 1.95, "rms_fermi_velocity_1e5_m_per_s": 1.7, "resistivity_times_mean_free_path_1e-16_ohm_m2": 23.8, "lowest_plasma_frequency_eV": 1.81, "highest_plasma_frequency_eV": 2.19, "resistivity_times_mean_free_path_along_best_axis_1e-16_ohm_m2": 19.2, "resistivity_times_mean_free_path_along_worst_axis_1e-16_ohm_m2": 27.2}, "structure": {"cell": {"a": 4.927, "c": 8.16}, "sites": [["Ta", "4f", "1/3", "2/3", 0.0691], ["Mn", "6h", 0.8281, 0.6562, 0.25], ["Ru", "2a", 0, 0, 0]], "relaxed_in": "r²SCAN", "starting_structure": "a calculated one from the Alexandria database"}, "ground_state": {"method": "r²SCAN", "program": "dft", "energy_above_hull_meV_per_atom": 21, "magnetic_order": "antiferromagnetic"}, "notes_on_the_results": {"notes": ["The plasma frequency is 1.81 eV in the ab plane and 2.19 along c, with a root mean square of 1.95. On their own k-mesh, these sums have 0.71 states per eV and atom at the Fermi level.", "The resistivity times λ is 27.2 × 10⁻¹⁶ Ω m² in the ab plane and 19.2 along c, with a harmonic mean of 23.8.", "The remaining notes are on the crystal's structure and ground state.", "In its magnetic order, a distortion strains the crystal by up to 0.9% and shifts atoms by up to 0.04 Å, which is averaged out in the structure that is given."]}, "run_times": {"this_property": ["r²SCAN single point with band energies, 21 runs (24 atoms, 240 k-points, spin-polarised): from 40 s (bands at 52 k-points) to 2.7 min (bands at 263 k-points) on 16 vCPUs, summing to 44 min.", "BoltzTraP2, band interpolation and Boltzmann transport, 5 runs (24 atoms, 26 bands): from 6 s (52 irreducible k-points) to 33 s (1,840 irreducible k-points) on 4 vCPUs (AMD EPYC), summing to 62 s.", "Together these used 12 vCPU-hours."]}}